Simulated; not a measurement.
{"material": "amorphous SiO₂/largely crystalline HfO₂ with an oxide layer of 75% Ba and 25% Ca", "family": "dipole layers between amorphous silica and largely crystalline hafnia", "design": {"dopant": "Ca", "codopant": "Ba", "share": 75}, "added_cations_1e14_per_cm2": {"Ba": 5.44, "Ca": 1.81}, "method": "Learned potentials made this structure. NEP89 quenched the two films, and PET-MAD relaxed them, and then, with every mass set to 25 u, melted the middle of the stack at 5000 K, held it at 3200 K for 4.5 ps, cooled it to 1400 K in 9 ps and then to 100 K, and relaxed it. r²SCAN at 500 eV (PAW, Γ point, dipole correction) then relaxed it for up to 12 steps, towards 0.12 eV/Å. Atoms tagged 0 stayed where the potentials put them, and those tagged 2 moved as one body. The undoped stacks' and crystalline oxides' values were calculated beforehand in the DFT code, with the same PAW files. A threshold shift is the vacuum step of a blank, which is the same stack with a layer of HfO₂, less this stack's.", "check_against_measurements": "This method missed its check: for six elements, differences between mean shifts were 0.32 V off, where 0.25 was allowed and predicting no change gives 0.44. That supports a large change's direction, and not its size. The other quantities are unchecked. No measured shift was compared for Ba. No measured shift was compared for Ca.", "limits": "There is no silicon channel, gate metal or fixed charge, and the layer was put at the interface by hand. The potentials have no explicit long-range electrostatics. PET-MAD's energies favour large dipoles more than r²SCAN's do, so it probably exaggerates differences between layers. The slab's free faces can set its gap. The melt's height is fixed by an assumed volume for each oxide, which the added thickness mostly repeats.", "note": "This is one small glass. Its step scatters from glass to glass by 0.6 to 1.2 V, depending on the layer, so only the mean of many is a prediction. A state's shares are as the DFT code divides it among the atoms, and another division would give other shares.", "zero_of_the_shifts": "The blank only adds HfO₂ to HfO₂, which should shift nothing, yet its vacuum step lies 0.26 ± 0.05 V from that of the stack with no layer, for an unknown cause. So the zero of these shifts is unsure by about that much, and those from the blank were mostly more negative than the measured ones.", "threshold_shift_of_all_cells_V": {"mean": -1.33, "standard_error": 0.085, "cells": 128, "mean_from_the_stack_with_no_layer": -1.065}, "r2SCAN": {"vacuum_step_hafnia_less_silica_eV": -1.107, "slab_gap_eV": 4.227, "highest_filled_state_shares": {"O": 0.92, "Si": 0.0, "Hf": 0.05, "Ca": 0.01, "Ba": 0.02}, "lowest_empty_state_shares": {"O": 0.4, "Si": 0.0, "Hf": 0.59, "Ca": 0.0, "Ba": 0.0}, "threshold_shift_V": -0.589, "largest_force_left_eV_per_angstrom": 0.106, "dopants": {"Ba": {"effective_coordination_number": 4.92, "oxygen_bond_angstrom": 2.677, "share_of_its_oxygens_on_Si": 0.65, "share_of_its_oxygens_on_Hf": 0.38}, "Ca": {"effective_coordination_number": 6.34, "oxygen_bond_angstrom": 2.388, "share_of_its_oxygens_on_Si": 0.17, "share_of_its_oxygens_on_Hf": 0.83}}, "Si_O_Si_bridges": 41, "oxygens_on_one_Si": 14, "O_O_bonds": 0}, "structure_from_the_learned_potentials": {"cell_angstrom": [10.5, 10.5, 29.0], "elements": "O O O O O Si Si O O O O O O O Si O O Si O O O Si Si Si Si O O Si O O O Si O Si O O O O O O O Si O O O Si O Si O O Si Si O O Si O Si O O Si Si O O O Si O Si O O Si O Si O O O O Hf Hf O Hf Hf O O O O O O O O Hf O O Hf Hf O Hf O Hf Hf O O O Hf O Hf Hf O Hf O Hf O O O O Hf O Hf Hf O Hf O Hf O Hf O O O O O O O O O O O O O O O Hf Hf Hf O O O Ca Ba Ba Ca Ba O Ba Ba O O O O O O Ba", "tags": "0001000011000001111000010111010011111001001001101011111011010011100111102112122122111112222121222111112112221121221212221112111222121122212121121111111111111111", "positions_angstrom": [[8.595, 2.858, 5.034], [7.49, 2.323, 7.344], [4.572, 2.184, 7.628], [3.811, 3.937, 12.098], [8.938, 7.068, 8.285], [7.246, 3.088, 5.935], [4.482, 1.883, 6.039], [7.182, 4.684, 6.218], [8.209, 3.243, 11.882], [4.771, 0.211, 9.361], [0.291, 10.341, 7.698], [3.583, 8.041, 5.582], [9.866, 8.601, 5.992], [5.073, 6.066, 6.146], [10.054, 2.414, 5.636], [10.292, 4.684, 11.414], [1.896, 6.082, 12.27], [4.45, 1.781, 9.158], [2.457, 10.122, 10.346], [5.875, 2.416, 5.355], [7.478, 7.368, 6.184], [3.532, 6.531, 6.186], [8.811, 2.454, 8.266], [4.829, 9.781, 13.913], [6.568, 6.095, 6.721], [8.916, 3.639, 9.323], [6.702, 2.347, 16.181], [5.697, 2.315, 14.901], [2.935, 6.519, 7.707], [3.556, 4.854, 9.646], [10.207, 0.818, 5.298], [3.209, 9.513, 6.17], [1.793, 1.296, 12.493], [2.301, 10.405, 11.96], [4.203, 8.18, 9.928], [5.315, 0.834, 14.336], [8.885, 1.11, 9.184], [2.65, 5.409, 5.372], [6.499, 6.269, 8.342], [6.032, 8.989, 13.177], [4.184, 0.282, 5.794], [2.167, 3.931, 5.913], [1.176, 5.871, 9.592], [8.343, 9.506, 7.811], [10.048, 2.59, 7.246], [7.677, 6.806, 9.39], [3.056, 2.3, 9.865], [9.527, 10.202, 8.708], [5.359, 2.793, 10.098], [0.786, 3.398, 5.21], [3.902, 3.534, 10.591], [4.067, 3.209, 17.134], [10.008, 9.517, 10.074], [4.322, 9.028, 15.216], [0.744, 6.015, 11.178], [2.064, 4.099, 7.548], [3.598, 9.489, 9.338], [3.65, 9.881, 12.738], [1.741, 9.798, 5.574], [8.832, 4.265, 10.799], [8.673, 8.107, 7.016], [3.147, 9.31, 7.772], [10.209, 7.284, 11.35], [7.531, 1.117, 18.129], [10.239, 8.896, 11.545], [3.262, 2.797, 5.509], [2.335, 5.307, 8.618], [7.952, 5.61, 10.536], [6.397, 3.175, 13.724], [8.058, 3.261, 13.552], [7.276, 8.011, 10.34], [0.245, 10.005, 6.108], [3.916, 2.718, 23.899], [4.552, 1.822, 17.917], [4.324, 3.053, 15.52], [1.474, 2.717, 23.96], [8.856, 0.87, 19.81], [2.624, 4.466, 23.534], [9.124, 7.966, 21.945], [0.796, 9.736, 18.08], [0.035, 6.216, 22.435], [9.164, 9.721, 23.896], [7.662, 4.275, 18.191], [8.537, 10.167, 15.69], [1.045, 6.156, 16.587], [4.511, 9.74, 20.12], [2.546, 2.808, 20.114], [9.164, 2.721, 23.898], [6.722, 2.718, 23.953], [2.622, 0.966, 23.533], [6.403, 0.969, 22.135], [2.555, 6.007, 19.657], [7.87, 4.468, 23.527], [3.673, 4.395, 19.847], [1.474, 9.715, 23.958], [0.037, 2.718, 22.43], [9.126, 0.975, 21.942], [8.677, 1.608, 16.343], [3.638, 1.129, 19.799], [7.775, 6.392, 19.671], [10.194, 2.709, 20.274], [5.043, 6.071, 20.284], [2.623, 7.965, 23.536], [0.892, 9.764, 16.022], [0.93, 6.447, 18.498], [5.285, 6.219, 22.425], [6.399, 4.469, 22.136], [7.87, 7.967, 23.528], [5.04, 7.558, 18.181], [6.483, 2.701, 18.638], [3.876, 0.969, 21.948], [5.064, 4.31, 17.981], [6.723, 6.219, 23.951], [3.916, 9.721, 23.905], [8.932, 8.053, 19.911], [3.874, 7.972, 21.948], [3.842, 7.812, 19.717], [7.873, 0.969, 23.525], [1.152, 0.967, 22.144], [0.038, 9.716, 22.429], [10.318, 4.73, 18.419], [9.008, 4.427, 19.859], [2.148, 0.57, 18.662], [5.286, 2.718, 22.426], [9.94, 7.771, 14.581], [2.679, 3.791, 17.576], [9.952, 0.801, 18.038], [1.15, 4.469, 22.148], [1.476, 6.216, 23.966], [3.919, 6.219, 23.902], [10.269, 6.297, 20.367], [6.724, 9.719, 23.953], [5.117, 2.72, 20.247], [10.35, 9.765, 20.24], [9.121, 4.474, 21.943], [3.872, 4.472, 21.946], [9.164, 6.218, 23.907], [7.743, 2.657, 20.166], [1.151, 7.963, 22.147], [9.993, 9.64, 14.554], [5.285, 9.719, 22.43], [6.423, 6.047, 18.241], [10.056, 8.008, 18.233], [6.401, 7.969, 22.136], [1.113, 9.278, 12.377], [0.891, 2.669, 18.305], [6.299, 9.4, 16.992], [7.927, 7.046, 13.285], [9.334, 5.204, 16.31], [2.156, 7.59, 15.019], [8.615, 4.652, 14.126], [1.707, 3.455, 13.555], [4.442, 6.668, 11.637], [2.19, 8.272, 18.597], [10.012, 2.973, 16.37], [8.695, 1.919, 14.196], [9.104, 9.456, 12.549], [7.762, 9.62, 19.77], [7.324, 6.728, 16.711], [6.915, 10.38, 11.181]]}, "structure_after_r2SCAN": {"cell_angstrom": [10.5, 10.5, 29.0], "elements": "O O O O O Si Si O O O O O O O Si O O Si O O O Si Si Si Si O O Si O O O Si O Si O O O O O O O Si O O O Si O Si O O Si Si O O Si O Si O O Si Si O O O Si O Si O O Si O Si O O O O Hf Hf O Hf Hf O O O O O O O O Hf O O Hf Hf O Hf O Hf Hf O O O Hf O Hf Hf O Hf O Hf O O O O Hf O Hf Hf O Hf O Hf O Hf O O O O O O O O O O O O O O O Hf Hf Hf O O O Ca Ba Ba Ca Ba O Ba Ba O O O O O O Ba", "tags": "0001000011000001111000010111010011111001001001101011111011010011100111102112122122111112222121222111112112221121221212221112111222121122212121121111111111111111", "positions_angstrom": [[8.595, 2.858, 5.034], [7.49, 2.323, 7.344], [4.572, 2.184, 7.628], [3.49, 3.814, 12.11], [8.938, 7.068, 8.285], [7.246, 3.088, 5.935], [4.482, 1.883, 6.039], [7.182, 4.684, 6.218], [8.093, 3.098, 11.524], [4.652, 0.205, 9.409], [0.291, 10.341, 7.698], [3.583, 8.041, 5.582], [9.866, 8.601, 5.992], [5.073, 6.066, 6.146], [10.054, 2.414, 5.636], [10.255, 4.58, 11.327], [1.8, 6.104, 12.226], [4.34, 1.767, 9.149], [2.301, 9.973, 10.306], [5.875, 2.416, 5.355], [7.478, 7.368, 6.184], [3.532, 6.531, 6.186], [8.811, 2.454, 8.266], [4.652, 9.645, 13.701], [6.568, 6.095, 6.721], [8.912, 3.76, 9.151], [6.52, 2.105, 15.691], [5.537, 2.149, 14.391], [2.935, 6.519, 7.707], [3.505, 4.815, 9.666], [10.207, 0.818, 5.298], [3.209, 9.513, 6.17], [1.624, 1.137, 12.439], [2.078, 10.237, 11.909], [4.201, 8.159, 9.906], [5.254, 0.709, 13.676], [8.908, 1.125, 9.196], [2.65, 5.409, 5.372], [6.499, 6.269, 8.342], [5.75, 8.685, 13.007], [4.184, 0.282, 5.794], [2.167, 3.931, 5.913], [1.141, 5.843, 9.546], [8.343, 9.506, 7.811], [10.048, 2.59, 7.246], [7.669, 6.819, 9.373], [2.898, 2.268, 9.766], [9.527, 10.202, 8.708], [5.189, 2.75, 10.166], [0.786, 3.398, 5.21], [3.707, 3.453, 10.611], [3.901, 2.86, 16.618], [9.968, 9.484, 10.048], [4.219, 9.173, 15.149], [0.683, 5.934, 11.119], [2.064, 4.099, 7.548], [3.532, 9.45, 9.346], [3.361, 9.58, 12.679], [1.741, 9.798, 5.574], [8.796, 4.256, 10.661], [8.673, 8.107, 7.016], [3.147, 9.31, 7.772], [10.08, 7.137, 11.182], [7.404, 0.819, 17.582], [10.038, 8.715, 11.436], [3.262, 2.797, 5.509], [2.335, 5.307, 8.618], [7.902, 5.603, 10.511], [6.201, 3.151, 13.308], [7.856, 3.088, 13.155], [7.275, 8.032, 10.298], [0.245, 10.005, 6.108], [3.763, 2.35, 23.342], [4.404, 1.479, 17.382], [4.125, 2.759, 15.008], [1.321, 2.349, 23.402], [8.707, 0.547, 19.258], [2.471, 4.098, 22.977], [8.971, 7.598, 21.388], [0.657, 9.387, 17.673], [-0.118, 5.848, 21.878], [9.012, 9.353, 23.338], [7.514, 3.944, 17.644], [8.448, 9.884, 15.287], [1.046, 5.761, 16.092], [4.406, 9.365, 19.546], [2.419, 2.442, 19.575], [9.011, 2.353, 23.341], [6.57, 2.35, 23.395], [2.47, 0.598, 22.976], [6.251, 0.601, 21.577], [2.411, 5.643, 19.158], [7.717, 4.1, 22.969], [3.53, 4.034, 19.318], [1.321, 9.347, 23.401], [-0.116, 2.35, 21.872], [8.973, 0.606, 21.384], [8.525, 1.335, 15.789], [3.524, 0.771, 19.258], [7.603, 6.092, 19.048], [10.048, 2.357, 19.716], [4.909, 5.708, 19.724], [2.47, 7.597, 22.978], [0.88, 9.36, 15.66], [0.813, 6.077, 17.984], [5.132, 5.851, 21.868], [6.246, 4.101, 21.578], [7.717, 7.599, 22.97], [4.825, 7.146, 17.572], [6.333, 2.382, 18.087], [3.723, 0.601, 21.39], [4.896, 3.972, 17.43], [6.57, 5.851, 23.394], [3.764, 9.353, 23.348], [8.785, 7.687, 19.36], [3.722, 7.604, 21.391], [3.712, 7.435, 19.168], [7.72, 0.601, 22.968], [0.999, 0.599, 21.586], [-0.114, 9.348, 21.871], [10.172, 4.366, 17.856], [8.865, 4.074, 19.297], [2.025, 0.212, 18.166], [5.133, 2.35, 21.869], [9.74, 7.275, 14.412], [2.508, 3.433, 17.038], [9.827, 0.473, 17.529], [0.997, 4.101, 21.591], [1.323, 5.848, 23.409], [3.766, 5.851, 23.345], [10.1, 5.921, 19.812], [6.571, 9.351, 23.396], [4.981, 2.369, 19.703], [10.208, 9.394, 19.694], [8.968, 4.106, 21.386], [3.719, 4.104, 21.388], [9.012, 5.85, 23.35], [7.594, 2.323, 19.62], [0.999, 7.594, 21.589], [9.93, 9.125, 14.311], [5.132, 9.351, 21.872], [6.256, 5.687, 17.635], [9.919, 7.614, 17.685], [6.248, 7.601, 21.579], [0.856, 9.133, 12.347], [0.754, 2.297, 17.771], [6.246, 9.105, 16.698], [7.625, 6.811, 13.143], [9.27, 5.059, 15.792], [2.326, 7.364, 14.804], [8.521, 4.4, 13.763], [1.36, 3.28, 13.598], [4.344, 6.578, 11.556], [2.048, 7.897, 18.095], [9.98, 2.592, 15.736], [8.319, 1.65, 13.711], [8.871, 9.157, 12.446], [7.633, 9.272, 19.189], [7.125, 6.375, 16.089], [6.826, 10.383, 11.232]]}, "run_times": ["melt and quench of 2 cells with the learned potential PET-MAD, 64 runs (160 atoms): 2,040 to 4,809 s each on 4 vCPUs (AMD EPYC, Intel Xeon).", "r²SCAN relaxation, 128 runs (160 atoms): 93 to 1,182 s each on 16 vCPUs (AMD EPYC, Intel Xeon).", "HSE06 single point, 4 runs (160 atoms): 399 to 710 s each on 16 vCPUs (AMD EPYC, Intel Xeon)."]}